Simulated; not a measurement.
{"formula": "SrS2O7", "space_group": "P-1", "property": "electric field gradients and quadrupole couplings", "method": {"name": "r²SCAN", "program": "dft", "known_error": "In our tests on 74 crystals, 83 quadrupole couplings of various elements lay typically 10% from the measured ones, and within 25% four times in five, though small ones can be far off."}, "notes": ["The gradients are for atoms at rest. Vzz is the tensor's principal value of largest size. A coupling is the size of eQVzz/h, for the isotope's tabulated quadrupole moment Q (Stone, IAEA, INDC(NDS)-0833, 2021). A site's number counts its element's sites in the structure's order.", "The remaining notes are on the crystal's structure and ground state.", "The gap in r²SCAN is typically 20 to 30% too narrow, by our tests."], "caution": "Some of these results are doubtful; see the notes after them.", "values": {"sites": {"Sr1": {"Vzz_1e21_V_per_m2": -1.42, "asymmetry": 0.92, "isotope": "87Sr", "quadrupole_coupling_size_MHz": 10.5, "highest_NQR_line_MHz": 1.62}, "Sr2": {"Vzz_1e21_V_per_m2": 7.76, "asymmetry": 0.71, "isotope": "87Sr", "quadrupole_coupling_size_MHz": 57.3, "highest_NQR_line_MHz": 9.15}, "S1": {"Vzz_1e21_V_per_m2": 7.66, "asymmetry": 0.08, "isotope": "33S", "quadrupole_coupling_size_MHz": 12.9, "highest_NQR_line_MHz": 6.43}, "S2": {"Vzz_1e21_V_per_m2": 7.46, "asymmetry": 0.04, "isotope": "33S", "quadrupole_coupling_size_MHz": 12.5, "highest_NQR_line_MHz": 6.26}, "O1": {"Vzz_1e21_V_per_m2": 13.1, "asymmetry": 0.23, "Vzz_axis": "towards a neighbouring S", "isotope": "17O", "quadrupole_coupling_size_MHz": 8.14, "highest_NQR_line_MHz": 2.42}, "O2": {"Vzz_1e21_V_per_m2": 13.2, "asymmetry": 0.21, "Vzz_axis": "towards a neighbouring S", "isotope": "17O", "quadrupole_coupling_size_MHz": 8.15, "highest_NQR_line_MHz": 2.42}, "O3": {"Vzz_1e21_V_per_m2": 13.1, "asymmetry": 0.15, "Vzz_axis": "towards a neighbouring S", "isotope": "17O", "quadrupole_coupling_size_MHz": 8.11, "highest_NQR_line_MHz": 2.42}, "O4": {"Vzz_1e21_V_per_m2": 13.1, "asymmetry": 0.2, "Vzz_axis": "towards a neighbouring S", "isotope": "17O", "quadrupole_coupling_size_MHz": 8.13, "highest_NQR_line_MHz": 2.42}, "O5": {"Vzz_1e21_V_per_m2": 17.0, "asymmetry": 0.82, "Vzz_axis": "at 29° to its shortest bond (to S)", "isotope": "17O", "quadrupole_coupling_size_MHz": 10.5, "highest_NQR_line_MHz": 2.87}, "O6": {"Vzz_1e21_V_per_m2": 13.1, "asymmetry": 0.18, "Vzz_axis": "towards a neighbouring S", "isotope": "17O", "quadrupole_coupling_size_MHz": 8.1, "highest_NQR_line_MHz": 2.41}, "O7": {"Vzz_1e21_V_per_m2": 13.0, "asymmetry": 0.22, "Vzz_axis": "towards a neighbouring S", "isotope": "17O", "quadrupole_coupling_size_MHz": 8.07, "highest_NQR_line_MHz": 2.4}}}, "structure": {"cell": {"a": 5.542, "b": 7.751, "c": 9.45, "alpha": 93.94, "beta": 97.18, "gamma": 109.27}, "sites": [["Sr", "1a", 0, 0, 0], ["Sr", "1h", 0.5, 0.5, 0.5], ["S", "2i", 0.0018, 0.6485, 0.2661], ["S", "2i", 0.3262, 0.7289, 0.8148], ["O", "2i", 0.0764, 0.7949, 0.1769], ["O", "2i", 0.1439, 0.3187, 0.6245], ["O", "2i", 0.122, 0.8065, 0.8165], ["O", "2i", 0.2072, 0.5814, 0.3176], ["O", "2i", 0.2034, 0.5169, 0.8519], ["O", "2i", 0.407, 0.7169, 0.6756], ["O", "2i", 0.4637, 0.1958, 0.0665]], "relaxed_in": "r²SCAN", "starting_structure": "a guess, made by putting other elements into another crystal's structure, and relaxing or resizing it with learned potentials"}, "ground_state": {"method": "r²SCAN", "program": "dft", "energy_above_hull_meV_per_atom": 16, "magnetic_order": "none"}, "notes_on_the_results": {"notes": ["By Löwdin's projections, O1's p orbital along the axis of Vzz holds 1.45 electrons, and the two across it 1.77 each on average; O2's p orbital along the axis of Vzz holds 1.45 electrons, and the two across it 1.76 each on average; O5's p orbital along the axis of Vzz holds 1.36 electrons, and the two across it 1.78 each on average. These counts move charge from anions to cations, so they compare only between sites with like neighbours, and to about 0.03 electron. In our tests such counts followed large changes of a gradient, but not always those of about 10%.", "Where the asymmetry is near 1, Vzz's sign and axis say little."]}, "run_times": {"this_property": ["r²SCAN single point with electric field gradients (20 atoms, 112 k-points): 12 s on 16 vCPUs (AMD EPYC).", "r²SCAN single point (20 atoms, 112 k-points): 15 s on 16 vCPUs (AMD EPYC).", "Together these used 7.2 vCPU-minutes."]}}